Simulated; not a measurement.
{"formula": "Tl2US2F2", "space_group": "C2/m", "property": "band gap", "method": {"name": "HSE06, without phonons or spin–orbit coupling", "program": "dft", "known_error": "We have no test on such magnets, and in our tests on four magnetic dioxides of actinides HSE06 missed the measured gap by 0.3 eV on average."}, "notes": ["Spin–orbit coupling, which is left out, may narrow this gap.", "In our tests on 202 insulators with thallium, it took 0.15 eV off the gap in the median, and up to 1.0.", "HSE06 with spin–orbit coupling isn't set up here for magnets.", "The remaining notes are on the crystal's structure and ground state.", "A partly filled 5f shell has several states in r²SCAN, and a calculation can end in one that is up to 0.1 eV per atom above the lowest, with another gap and another ranking of the magnetic orders. An order of the 5f electrons can distort a crystal far more here than it really does: in our tests it strained a cubic one by 3.5%.", "The ground state's moments on uranium are the spins alone, without the orbital moments that spin–orbit coupling brings. The real moments on uranium, and their order, may be quite different, or they may vanish.", "r²SCAN puts the filled 5f levels of uranium too high and the empty ones too low, so the real gap may be much wider than r²SCAN's.", "r²SCAN+rVV10 can choose the wrong magnetic order, or give one to a crystal that really has none."], "caution": "The crystal's structure or ground state is in some doubt; see the notes after the results.", "structure": {"cell": {"a": 11.393, "b": 5.458, "c": 5.406, "beta": 92.76}, "sites": [["Tl", "4i", 0.3407, 0, 0.4304], ["U", "2a", 0, 0, 0], ["S", "2b", 0, 0.5, 0], ["S", "2c", 0, 0, 0.5], ["F", "4i", 0.1846, 0, 0.0135]], "relaxed_in": "r²SCAN+rVV10", "starting_structure": "a calculated one from the Alexandria database"}, "values": {"band_gap_eV": 1.72, "gap_type": "direct", "valence_top_at": "Γ", "conduction_bottom_at": "Γ", "least_direct_gap_eV": 1.72, "band_gap_with_spin_orbit_eV": null}, "ground_state": {"method": "r²SCAN+rVV10", "program": "dft", "energy_above_hull_meV_per_atom": 110, "band_gap_eV": 0.63, "band_gap_with_spin_orbit_eV": 0.0, "magnetic_order": "ferromagnetic", "kind_of_order_is_decided_in_this_method": false}, "notes_on_the_results": {"notes": ["Both edges belong to the majority spin.", "The remaining notes are on the crystal's structure and ground state.", "The crystal's relaxation began in space group I4/mmm with 7 atoms in the primitive cell, and didn't keep that symmetry.", "The magnetic order is undecided, since an order that lay near or below parallel spins in rougher runs has no final run on this structure."]}, "run_times": {"this_property": ["HSE06 single point with band energies, with its SCF unconverged (7 atoms, 48 k-points, bands at 5 k-points, spin-polarised): 38 s on 16 vCPUs (Intel Xeon).", "HSE06 single point with band energies, 2 runs (7 atoms, 48 k-points, bands at 5 k-points, spin-polarised): 3.3 to 3.5 min each on 16 vCPUs (Intel Xeon).", "PBEsol+U single point, 2 runs (7 atoms, 18 k-points, spin-polarised): 7 to 49 s each on 4 vCPUs (Intel Xeon).", "PBEsol+U search for the lowest filling of the orbitals (7 atoms, 18 k-points, spin-polarised, light settings): 45 s on 4 vCPUs (Intel Xeon).", "Together these used 2.1 vCPU-hours."]}}